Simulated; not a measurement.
{"property": "formation energy and charge levels of a defect in a 2D semiconductor or insulator", "host": "monolayer MoS₂ (2H) under 4% biaxial tension", "formula": "MoS2", "defect": "Cl on a site of S", "symbol": "Cl_S", "series": ["Atoms on a site of S, in monolayer MoS₂ under 4% biaxial tension, with what is put in changing", "Cl_S in monolayer MoS₂, with the biaxial strain changing"], "method": "Plane-wave PAW DFT in our DFT code, on a free-standing monolayer that repeats only in its plane, with no symmetry and no vibrations. r²SCAN+rVV10 made 57 rough relaxations in a cell of 48 sites at one k-point, from different sites, remade bonds, random moves and net spins, and from the lowest neutral shapes among 120 relaxations in the learned potential PET-MAD and in another. r²SCAN+rVV10 relaxed the lowest few at each charge in the main cell of 108 sites at Γ, and HSE06, which has no dispersion here, relaxed the lowest few of those, and each charge's shape at the next. r²SCAN+rVV10 also tried HSE06's lowest. rev-vdW-DF2 relaxed only r²SCAN+rVV10's lowest, or failing that HSE06's. Each of these three functionals has its own lattice, which is strained and held. Forces were brought under 0.025 eV/Å. The charges from −2 to +2 were tried. The screened hybrid is a single point on HSE06's structure. It is r²SCAN with a share of exact exchange that follows the sheet's calculated screening, from 5% at short range to 100% at long range. Spin–orbit coupling is only in the values that name it, which are single points with any moment along the normal. Each listed charge's lowest state in the main cell was tested by our DFT code's search for lower electronic states. A charged cell is corrected to a lone defect by our own form of the dielectric-slab correction (after Komsa and others, Phys. Rev. X 4, 031044), with r²SCAN+rVV10's static polarisabilities and the far atoms' potentials.", "lab_check_and_known_error": "This kind missed its lab check for levels, sites and ionisation energies, and passed it for the type of doping. The levels were measured by tunnelling in Mo and W dichalcogenides on substrates, while these sheets are free, and are themselves uncertain by 0.1 to 0.35 eV. With spin–orbit shifts added, HSE06's one-electron levels missed 21 measured depths by 0.30 eV on average (14% of the gap, against a mark of 10%), mostly by being shallower, and ordered 87% of clearly different pairs rightly. Its charge transition levels missed 12 by 0.29 eV (15%), the screened hybrid's by 0.27 (14%), and both ordered only 55% rightly. HSE06 had the measured type of doping in 24 of 26 cases, and the site, shape or spin in 10 of 14, some of them measured on thicker crystals, and two hosts' ionisation energies missed by 3% on average. Before doubtful measurements were set aside those were 25 of 29, 10 of 15 and, for three hosts, 6%. No formation energy was checked against a measurement. In r²SCAN+rVV10, and mostly in Mo and W dichalcogenides, a cell about twice as large moved formation energies and levels by 0.02 eV on average (under 1% of the mean energy or gap), though a shallow carrier's can move by 0.2. In that functional VASP repeated 49 formation energies to 0.02 eV on average (0.7% of their mean size), and 99 levels to under 0.01 eV (0.3% of the gap). In 59 cases from across this kind, a search with three times the starts found an HSE06 state that was over 0.1 eV lower (4% of a typical gap) at 10 of 195 charges, by up to 0.85 eV, though at none in a Mo or W dichalcogenide.", "definitions": "A defect counts as named while its guests stay near their sites and no other atom leaves its own by most of a bond. Other defects of the same atoms, such as swaps, weren't searched in full. Charge transition levels are thermodynamic, between the lowest shapes and spins found at each charge, and include the weakly screened energy of charging a sheet in vacuum. Of the band gaps, only the screened hybrid's and G₀W₀'s have that energy too, so a level just beyond another method's edge (a negative depth) can be inside a free sheet's gap. The screened hybrid's depths can be a few tenths of an eV too large, as its gap is mostly wider than G₀W₀'s and lacks spin–orbit coupling. A substrate or a dielectric would narrow the gap, and make donors and acceptors shallower. A carrier spreads over the cell if its mean weight on the outer half of the atoms is over 60% of that on all. A charge that is only such a carrier isn't counted, and a method that doesn't hold a charge has no value for its levels. A defect that is positive at mid-gap acts as a donor, and one that is negative as an acceptor, while a neutral one may still be a deep trap. There two charges are given where a level lies within 0.1 eV, and a neutral defect's spread carrier counts as given up. The screening length is 2π times the in-plane polarisability. One-electron levels are Kohn–Sham eigenvalues above that method's valence band, aligned by the far atoms with no charge correction. They're among the ten bands on either side of the last filled one, less those that spread over the cell. Without spin or spin–orbit coupling each holds two electrons. HSE06's solid reservoirs have r²SCAN+rVV10's cells, which are scaled to its own minimum unless they hold layers, chains or molecules. In a limit that is rich in one of the host's elements, the monolayer sets the other's, and no further compound is considered. A method in which the monolayer is unstable against its elements has no such limits. Heights count from the bent sheet, and nearest atoms are in Å from the defect's middle, with z along the normal. Moments are Hirshfeld's. A small v is a vacancy.", "notes": ["At the charge +2, r²SCAN+rVV10 didn't hold a further hole at the defect.", "At the charge -1, HSE06 didn't hold a further electron at the defect.", "At the charge -2, r²SCAN+rVV10 didn't hold a further electron at the defect."], "host_values": {"lattice_constants_Å": {"HSE06": [3.276], "r²SCAN+rVV10": [3.299], "rev-vdW-DF2": [3.297]}, "bonds_in_HSE06_Å": {"Mo–S": [2.42]}, "band_gap_eV": {"HSE06": 1.29, "screened hybrid": 1.76, "r²SCAN+rVV10": 0.88, "rev-vdW-DF2": 0.9, "r²SCAN+rVV10 with spin–orbit coupling": 0.88}, "valence_band_from_the_vacuum_eV": {"HSE06": -6.16, "screened hybrid": -6.36, "r²SCAN+rVV10": -5.9, "rev-vdW-DF2": -5.94, "r²SCAN+rVV10 with spin–orbit coupling": -5.9}, "static_screening_length_in_r²SCAN+rVV10_Å": 46.4, "formation_energy_eV_per_formula_unit": {"HSE06": -2.77, "r²SCAN+rVV10": -2.63, "rev-vdW-DF2": -2.54}}, "formation_energy_when_neutral_eV": {"caution": "Some of these results are doubtful; see the notes after them.", "from Cl₂ gas and α-S": {"HSE06": 1.0, "r²SCAN+rVV10": 0.63, "rev-vdW-DF2": 0.77}, "on the two limits": "They are lower bounds, since a guest's own compounds with the host's elements may form first, which can raise them by several eV.", "Mo-rich, with Cl from Cl₂ gas": {"HSE06": -0.39, "r²SCAN+rVV10": -0.68, "rev-vdW-DF2": -0.5}, "S-rich, with Cl from Cl₂ gas": {"HSE06": 1.0, "r²SCAN+rVV10": 0.63, "rev-vdW-DF2": 0.77}, "notes_on_the_results": {"caution": ["The defect overlaps its images, so this value depends on the cell's size. In r²SCAN+rVV10 it moves by +0.16 eV from Γ to the zone's boundary. In r²SCAN+rVV10 and rev-vdW-DF2 a carrier spreads over the cell, unlike in HSE06."]}}, "charge_with_the_Fermi_level_at_mid_gap": {"HSE06": "+1", "screened hybrid": "+1", "r²SCAN+rVV10": "+1", "rev-vdW-DF2": "+1"}, "charges_stable_within_the_gap": {"HSE06": [1, 0], "screened hybrid": [1, 0]}, "charge_transition_levels": [{"transition": "(+1/0)", "caution": "Some of these results are doubtful; see the notes after them.", "from_the_vacuum_eV": {"HSE06": -5.39, "screened hybrid": -5.34, "r²SCAN+rVV10": -5.45, "rev-vdW-DF2": -5.44, "r²SCAN+rVV10 with spin–orbit coupling": -5.45}, "above_the_valence_band_eV": {"HSE06": 0.76, "screened hybrid": 1.02, "r²SCAN+rVV10": 0.45, "rev-vdW-DF2": 0.5, "r²SCAN+rVV10 with spin–orbit coupling": 0.45}, "below_the_conduction_band_eV": {"HSE06": 0.52, "screened hybrid": 0.74, "r²SCAN+rVV10": 0.43, "rev-vdW-DF2": 0.4, "r²SCAN+rVV10 with spin–orbit coupling": 0.43}, "notes_on_the_results": {"caution": ["The defect overlaps its images, so this value depends on the cell's size. In r²SCAN+rVV10 it moves by +0.16 eV from Γ to the zone's boundary. In r²SCAN+rVV10, rev-vdW-DF2 and r²SCAN+rVV10 with spin–orbit coupling a carrier spreads over the cell, unlike in HSE06."]}}], "agreement_of_the_methods": "HSE06, r²SCAN+rVV10 and rev-vdW-DF2 agree on the sign of the formation energy from the elements, and span 0.37 eV, or 37% of the largest. HSE06, screened hybrid, r²SCAN+rVV10 and rev-vdW-DF2 agree on its charge at mid-gap. From the vacuum, the 4 functionals' (+1/0) levels span 0.11 eV, or 9% of HSE06's gap.", "states": [{"charge": 1, "method": "HSE06", "net_spin_μB": 0, "structure": "One Cl lies 0.09 Å outwards from a site of S, with 3 Mo at 2.49 Å.", "Bader_charges_e": ["Cl -0.52"], "one_electron_levels_in_the_gap_eV": {"HSE06": [], "r²SCAN+rVV10 with spin–orbit coupling": []}, "charge_correction_eV": 0.71, "nearest_atoms": ["Cl 0.00 0.00 1.62", "Mo 0.00 -1.93 0.04", "Mo -1.67 0.96 0.04", "Mo 1.67 0.96 0.04", "S 0.00 0.00 -1.43", "S 1.65 -2.86 1.53", "S 3.30 0.00 1.53", "S 1.65 2.86 1.52", "S -1.65 2.86 1.52", "S -3.30 0.00 1.52", "S -1.65 -2.86 1.52"]}, {"charge": 0, "method": "HSE06", "net_spin_μB": 1, "structure": "One Cl lies 0.09 Å outwards from a site of S, with 3 Mo at 2.50 and 2.54 (×2) Å.", "largest_moments_μB": ["Mo 0.48", "Mo 0.48", "Mo -0.24", "Mo -0.08", "Mo 0.06", "Mo 0.06", "Mo -0.06"], "Bader_charges_e": ["Cl -0.54"], "one_electron_levels_in_the_gap_eV": {"HSE06": ["0.75: up, filled, 77% on Mo, 20% on S"], "r²SCAN+rVV10 with spin–orbit coupling": []}, "nearest_atoms": ["Cl 0.00 0.00 1.63", "Mo 0.00 -1.94 0.04", "Mo -1.72 0.96 0.02", "Mo 1.72 0.96 0.02", "S 0.00 0.02 -1.41", "S 1.65 -2.86 1.53", "S -1.65 -2.86 1.53", "S -1.66 2.86 1.51", "S 1.66 2.86 1.51", "S 3.33 -0.01 1.53", "S -3.33 -0.01 1.53"]}], "run_times": ["r²SCAN+rVV10 single point in our DFT code (48 atoms): 20 s on 4 vCPUs (AMD EPYC).", "r²SCAN+rVV10 rough relaxations of the search, up to eight in turn, in our DFT code, 15 runs (48 atoms): 19 to 3,425 s each on 4 vCPUs (AMD EPYC, Intel Xeon).", "relaxations with a learned potential, and not DFT (48 atoms): 4 s on one shared H100.", "relaxations with the learned potential PET-MAD, and not DFT (48 atoms): 78 s on 16 vCPUs (AMD EPYC).", "r²SCAN+rVV10 single point in our DFT code, 4 runs (108 atoms): 23 to 61 s each on 16 vCPUs (AMD EPYC, Intel Xeon).", "r²SCAN+rVV10 relaxation in our DFT code, 7 runs (108 atoms): 54 to 1,172 s each on 16 vCPUs (AMD EPYC, Intel Xeon, Intel Xeon 6975P-C).", "HSE06 single point in our DFT code (108 atoms): 11 s on one H200.", "HSE06 relaxation in our DFT code, 3 runs (108 atoms): 14 to 41 s each on one H100.", "HSE06 search for a lower electronic state in our DFT code, 2 runs (108 atoms): 41 to 62 s each on one H100.", "r²SCAN+rVV10 search for a lower electronic state in our DFT code, 2 runs (108 atoms): 462 to 507 s each on 16 vCPUs (Intel Xeon).", "screened hybrid single point in our DFT code (108 atoms): 22 s on one H200.", "screened hybrid single point with a search for a lower electronic state in our DFT code, 2 runs (108 atoms): 30 to 98 s each on one H100.", "rev-vdW-DF2 single point in our DFT code (108 atoms): 31 s on 16 vCPUs (AMD EPYC).", "rev-vdW-DF2 relaxation with a search for a lower electronic state in our DFT code, 2 runs (108 atoms): 137 to 219 s each on 16 vCPUs (AMD EPYC).", "r²SCAN+rVV10 spin–orbit single point in our DFT code (108 atoms): 16 s on one H200.", "r²SCAN+rVV10 spin–orbit single point with a search for a lower electronic state in our DFT code, 2 runs (108 atoms): 18 to 46 s each on one H100."]}